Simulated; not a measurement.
{"formula": "Ba2La2Co4O11", "space_group": "P2/m", "property": "magnetic moments under pressure", "method": {"name": "r²SCAN+U (U = 2.3 eV on Co), from cells of slightly less and more volume with the shape and atoms relaxed, at 0 K", "program": "dft", "known_error": "In our tests of r²SCAN on three strongly magnetic metals, the net moment's fall with pressure was within 12% of the measured one in two of them, but three times too small in YFe₂, and in 29 crystals whose d ln m/d ln V was 1 or more, another meta-GGA found no magnetic order in half, and typically differed by a factor of two in the rest."}, "notes": ["The remaining notes are on the crystal's structure and ground state.", "r²SCAN+U can choose the wrong magnetic order, or give one to a crystal that really has none.", "With a U, an order of the d orbitals can distort a crystal far more than it really does."], "caution": "The crystal's structure or ground state is in some doubt; see the notes after the results.", "structure": {"cell": {"a": 7.723, "b": 3.963, "c": 7.918, "beta": 90.12}, "sites": [["Ba", "2m", 0.0001, 0, 0.752], ["La", "2m", 0.4985, 0, 0.7671], ["Co", "2n", 0.25, 0.5, 0.4992], ["Co", "2n", 0.2506, 0.5, 0.0008], ["O", "1b", 0, 0.5, 0], ["O", "1e", 0.5, 0.5, 0], ["O", "1f", 0, 0.5, 0.5], ["O", "2m", 0.2653, 0, 0.9997], ["O", "2m", 0.2978, 0, 0.5008], ["O", "2n", 0.2893, 0.5, 0.7265], ["O", "2n", 0.2938, 0.5, 0.2742]], "relaxed_in": "r²SCAN+U (U = 2.3 eV on Co)", "starting_structure": "a calculated one from the Open Quantum Materials Database"}, "values": {"hydrostatic_bulk_modulus_GPa": 139}, "ground_state": {"method": "r²SCAN+U", "program": "dft", "energy_above_hull_meV_per_atom": 18, "magnetic_order": "antiferromagnetic"}, "notes_on_the_results": {"notes": ["With 2% less and more volume (steps of 0.02 in ln V), and the shape and atoms relaxed, in the same magnetic order, the pressure changes by +2.92 and −2.63 GPa, which is a bulk modulus of 139 GPa. Each 1% of volume changes a by 0.37%, b by 0.27% and c by 0.35%, and the angles too.", "The integral of the spin density's size, which is 0.63 μB per atom, changes by −0.42% when squeezed and by +0.42% when stretched, so d ln m/d ln V is 0.21.", "The remaining notes are on the crystal's structure and ground state.", "The crystal's structure is within 0.1 Å of space group Pmmm.", "The crystal's relaxation began in space group Pmmm with 19 atoms in the primitive cell, and didn't keep that symmetry.", "The crystal comes out as a metal with its U, which suits insulators: a U favours moments, and an order of charges or orbitals that would open a gap can be missed."]}, "run_times": {"this_property": ["r²SCAN+U relaxation in a fixed cell, 7 runs (38 atoms, 200 k-points, spin-polarised): from 5.3 min (2 steps) to 22 min (5 steps) on 16 vCPUs (AMD EPYC), summing to 96 min."]}}